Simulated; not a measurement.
{"formula": "Ce(SO4)(OH)", "space_group": "P2_1/c", "property": "orbital make-up of the electronic states", "method": {"name": "r²SCAN+U (U = 1 eV on Ce), with Löwdin's projections of the states", "program": "dft", "known_error": "We haven't tested it with a U on an f shell, and without a U another choice of orbitals often changes a share by 10 to 60% of itself, and typically moves a centre by 0.1 eV, or by 0.3 for an early metal's d and 0.7 for a metal's p."}, "notes": ["The DFT code projects the states on free atoms' orbitals, made orthogonal by Löwdin's method, and our own script averages over energy, so counts and shares are approximate.", "A shell's centre is the mean energy of the middle 80% of its filled states, over all its element's atoms, and its marks are the means around their 10% and 90% points. Its count includes its share of the bonds, so a formally empty shell has one too.", "What a shell has below the lowest energy that is counted, as in the 2s bands of N, O and F, is left out, so its count can be short.", "Energies are from the valence-band top, and states are counted down to −12 eV. A shell may have gaps between its marks, so its centre is a mean and needn't be a level. Weight in a distant band can pull a mark far out, and the centre too.", "The U lowers the filled states of the shell that it acts on and raises the empty ones, so these figures depend on its size.", "The shares of the highest filled and the lowest empty state are means over any states that are degenerate with them. Those within 0.3 eV can differ, since a flatter band nearby can outweigh that state.", "The rest of the states lies in shells that aren't named, such as most elements' outer s, or in no orbital, as between the atoms. Most metals' empty p shells aren't projected on, so their neighbours' counts and shares take in part of that weight.", "The d shell of Ce is wide enough to take in part of the neighbours' states, so its weight in the filled states can be too high.", "These states are calculated without spin–orbit coupling, which would split Ce 4f.", "The remaining notes are on the crystal's structure and ground state.", "In our tests on UO₂, CeO₂ and CeF₃, the gap in r²SCAN+U was about 1 to 3 eV too narrow (against the measured gaps in Chen and Kaltsoyannis, J. Phys. Chem. C 126, 11426, 2022; Lukens et al., Chemical Science, 2023; and Itoh et al., Journal of Luminescence, 2009).", "r²SCAN+U can choose the wrong magnetic order, or give one to a crystal that really has none."], "caution": "The crystal's structure or ground state is in some doubt; see the notes after the results.", "structure": {"cell": {"a": 4.541, "b": 12.606, "c": 7.099, "beta": 111.41}, "sites": [["Ce", "4e", 0.1612, 0.0672, 0.3045], ["H", "4e", 0.2063, 0.6544, 0.9681], ["S", "4e", 0.4024, 0.144, 0.885], ["O", "4e", 0.1993, 0.0684, 0.9478], ["O", "4e", 0.2249, 0.2429, 0.8147], ["O", "4e", 0.2328, 0.5866, 0.0373], ["O", "4e", 0.3072, 0.6652, 0.4422], ["O", "4e", 0.4691, 0.0949, 0.7157]], "relaxed_in": "r²SCAN+U (U = 1 eV on Ce)", "starting_structure": "a measured one from the Crystallography Open Database"}, "values": {"filled_shells": {"Ce 5d": {"electrons_per_atom": 1.1, "centre_eV": -5.69, "lower_mark_eV": -9.5, "upper_mark_eV": -3.2}, "Ce 4f": {"electrons_per_atom": 1.2, "centre_eV": -0.2, "lower_mark_eV": -3.1, "upper_mark_eV": 0.0}, "H 1s": {"electrons_per_atom": 0.3, "centre_eV": -7.08, "lower_mark_eV": -7.9, "upper_mark_eV": -6.1}, "S 3p": {"electrons_per_atom": 1.2, "centre_eV": -8.47, "lower_mark_eV": -8.9, "upper_mark_eV": -6.5}, "O 2p": {"electrons_per_atom": 4.8, "centre_eV": -4.95, "lower_mark_eV": -8.7, "upper_mark_eV": -2.8}}, "shares_within_0.3_eV_of_the_valence_band_top_percent": {"Ce 4f": 98, "O 2p": 1}, "shares_within_0.3_eV_of_the_conduction_band_bottom_percent": {"Ce 4f": 97, "Ce 5d": 1, "O 2p": 1}, "shares_of_the_highest_filled_state_percent": {"Ce 4f": 98, "O 2p": 1}, "shares_of_the_lowest_empty_state_percent": {"Ce 4f": 95, "Ce 5d": 4, "O 2p": 1, "the rest": 1}, "other_spins_edge_below_the_valence_band_top_eV": 2.43, "other_spins_edge_above_the_conduction_band_bottom_eV": 0.75, "top_and_bottom_have_opposite_spins": false}, "ground_state": {"method": "r²SCAN+U", "program": "dft", "energy_above_hull_meV_per_atom": 0, "magnetic_order": "ferromagnetic", "kind_of_order_is_decided_in_this_method": false}, "notes_on_the_results": {"notes": ["The remaining notes are on the crystal's structure and ground state.", "The magnetic order is undecided, since the lowest states are too close to rank with confidence.", "The electrons with a U may settle in several states, and this is the lowest that a search found in this cell."]}, "run_times": {"this_property": ["r²SCAN+U single point with density of states (32 atoms, 72 k-points, 585-point k-mesh for the density of states, spin-polarised): 3.2 min on 16 vCPUs (AMD EPYC)."]}}